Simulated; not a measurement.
{"formula": "Y2Sc3Rh2", "space_group": "C2/m", "property": "surface energy and work function", "of": {"face": "(1 0 0)", "terminations": ["Sc, with Sc at 1.26 Å and YRh at 1.64 Å beneath it as cut", "Sc, with YRh at 0.39 Å beneath it as cut"]}, "method": {"name": "r²SCAN on a slab", "program": "dft", "known_error": "In our r²SCAN tests on four faces of Fe and Ni, work functions were 0.25 to 1.0 eV too low, and Fe's mean surface energy matched measurement; other magnets' are untested."}, "notes": ["The slab was started in the crystal's magnetic order, and no other was tried at the face.", "The surface stress is rough: in our test on one face of a metal, it went from 0.8 to 1.9 N/m with the mesh and the thickness.", "The cut breaks 22.3 Y–Sc (3.44 to 3.54 Å), 6.4 Sc–Rh (2.74 Å), 6.4 Sc–Sc (3.29 to 3.50 Å) and 6.4 Y–Rh (3.58 Å) bonds per nm², for the two new faces together.", "The slab's two sides differ, so its energy and stress are their means, and any pair of numbers is in the order of the terminations.", "The slab is bare and stoichiometric. A learned potential (PET-OMat) chose its cut and starting positions, from which r²SCAN relaxed it, with its middle held. A reconstruction may have been missed, and no other thickness was tried."], "caution": "The crystal's structure or ground state is in some doubt; see the notes after the results.", "values": {"mean_surface_energy_J_per_m2": 1.1, "work_function_eV": [3.08, 3.15], "mean_tensile_surface_stress_averaged_over_directions_N_per_m": 0.7, "outer_atoms_move_out_from_slab_middle_A": [{"Sc": -0.11}, {"Sc": -0.01}]}, "structure": {"cell": {"a": 11.548, "b": 3.687, "c": 8.504, "beta": 117.33}, "sites": [["Y", "4i", 0.343, 0, 0.2025], ["Sc", "2a", 0, 0, 0], ["Sc", "4i", 0.1226, 0, 0.4334], ["Rh", "4i", 0.3364, 0, 0.7633]], "relaxed_in": "r²SCAN", "starting_structure": "a calculated one from the Alexandria database", "slab": {"atoms": 21, "thickness_A": 15.4, "surface_cell": {"a": 3.69, "b": 8.5, "gamma": 90.0}}}, "ground_state": {"method": "r²SCAN", "program": "dft", "energy_above_hull_meV_per_atom": 27, "magnetic_order": "ferromagnetic", "kind_of_order_is_decided_in_this_method": false}, "notes_on_the_results": {"notes": ["Another cut of this face gives 1.08 J/m².", "The remaining notes are on the crystal's structure and ground state.", "The magnetic order is undecided, since a rougher run with opposed spins, which are slight within the atomic spheres, ended near or below parallel spins and wasn't followed up. DFT often gives a metal weak moments that the real one lacks, so this one's may not be real."]}, "run_times": {"this_property": ["The learned potential PET-OMat, first guess at the structure, which DFT may not use (7 atoms): 7 s on 4 vCPUs (AMD EPYC).", "The learned potential PET-OMat, screening and relaxations of candidate slabs, 3 runs (at most 96 atoms): from 24 s (1 face) to 1.8 min (14 faces) on 16 vCPUs, summing to 3.0 min.", "r²SCAN relaxation in a fixed cell (21 atoms, 50 k-points, spin-polarised, cell with vacuum, 6 steps): 15 s on one H100 GPU.", "r²SCAN relaxation in a fixed cell, 5 runs (spin-polarised, cell with vacuum): from 3.2 min (14 atoms, 60 k-points, 5 steps) to 21 min (42 atoms, 30 k-points, 7 steps) on 16 vCPUs (Intel Xeon), summing to 53 min.", "r²SCAN single point, 3 runs (spin-polarised): from 4.2 min (7 atoms, 1,365 k-points) to 15 min (21 atoms, 105 k-points, cell with vacuum) on 4 vCPUs, summing to 29 min.", "r²SCAN single point, 8 runs: from 47 s (7 atoms, 1,512 k-points) to 9.8 min (42 atoms, 60 k-points, spin-polarised, cell with vacuum) on 16 vCPUs (Intel Xeon), summing to 34 min.", "Together these used 26 vCPU-hours and 15 s of an H100.", "These runs were for 5 cuts of its faces together."]}}